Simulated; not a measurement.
{"formula": "Zn3MnS4", "space_group": "P3m1", "property": "dielectric response", "method": {"name": "r²SCAN finite displacements for the vibrations and the Born charges, by forces and Berry phases, and HSE06 perturbation theory for the electronic permittivity, at 0 K, in its magnetic order and averaged over that order's domains", "program": "dft", "known_error": "In our tests of this method on magnetic insulators in which HSE06 gave a value, most of them with a U, the electronic permittivity was typically 5% from the measured one (12 crystals, whose mean errors reached 10%), and the static one typically 7% (15, many measured at room temperature, whose mean errors reached 21%)."}, "notes": ["The indices and the reflectance, at normal incidence, hold well below the gap and above the vibrations, and the polarisability is by Clausius and Mossotti's relation. A single permittivity is a mean over directions, and the single index and the reflectance follow from the mean electronic permittivity. The principal indices are listed lowest first, and the birefringence is their spread.", "Tensors have x along a and y in the plane of a and b, and a Born tensor is that of the atom at its site's listed position, with a row for each direction of the field. An element's sites are numbered in the structure's order.", "The listed frequencies are harmonic, at Γ and transverse, with each degenerate set given once. Stability away from Γ wasn't calculated.", "The static permittivity is for a cell that keeps its shape, so it leaves out any part from a piezoelectric strain.", "The remaining notes are on the crystal's structure and ground state.", "r²SCAN can choose the wrong magnetic order, or give one to a crystal that really has none."], "caution": "Some of these results are doubtful; see the notes after them.", "values": {"static_permittivity": 8.07, "electronic_permittivity": 5.12, "ionic_permittivity": 2.95, "refractive_index": 2.26, "principal_refractive_indices": [2.258, 2.258, 2.27], "birefringence": 0.012, "reflectance_below_the_gap": 0.15, "electronic_polarisability_Å3_per_formula_unit": 22.1, "static_permittivity_tensor": [[7.94, 0, 0], [0, 7.94, 0], [0, 0, 8.32]], "electronic_permittivity_tensor": [[5.1, 0, 0], [0, 5.1, 0], [0, 0, 5.15]], "born_charges_e": [{"site": "Zn1", "mean": 2.0, "tensor": [[1.97, 0, 0], [0, 1.97, 0], [0, 0, 2.05]]}, {"site": "Zn2", "mean": 2.0, "tensor": [[1.96, 0, 0], [0, 1.96, 0], [0, 0, 2.07]]}, {"site": "Zn3", "mean": 1.99, "tensor": [[1.95, 0, 0], [0, 1.95, 0], [0, 0, 2.06]]}, {"site": "Mn", "mean": 1.83, "tensor": [[1.81, 0, 0], [0, 1.81, 0], [0, 0, 1.88]]}, {"site": "S1", "mean": -1.99, "tensor": [[-1.95, 0, 0], [0, -1.95, 0], [0, 0, -2.07]]}, {"site": "S2", "mean": -1.89, "tensor": [[-1.87, 0, 0], [0, -1.87, 0], [0, 0, -1.94]]}, {"site": "S3", "mean": -1.98, "tensor": [[-1.96, 0, 0], [0, -1.96, 0], [0, 0, -2.04]]}, {"site": "S4", "mean": -1.95, "tensor": [[-1.92, 0, 0], [0, -1.92, 0], [0, 0, -2.02]]}], "infrared_active_frequencies_cm-1": [52, 57, 70, 136, 146, 198, 266, 273, 274, 277, 300, 322, 337, 341], "permittivity_that_each_adds": [0.0, 0.01, 0.01, 0.0, 0.01, 0.02, 0.71, 0.81, 1.03, 0.02, 0.33, 0.0, 0.0, 0.0], "other_optical_frequencies_cm-1": [], "highest_polar_longitudinal_frequency_cm-1": 349}, "structure": {"cell": {"a": 3.825, "c": 12.655}, "sites": [["Zn", "1a", 0, 0, 0], ["Zn", "1a", 0, 0, 0.4919], ["Zn", "1b", "1/3", "2/3", 0.2459], ["Mn", "1b", "1/3", "2/3", 0.745], ["S", "1a", 0, 0, 0.307], ["S", "1a", 0, 0, 0.8152], ["S", "1b", "1/3", "2/3", 0.0609], ["S", "1b", "1/3", "2/3", 0.5542]], "relaxed_in": "r²SCAN", "starting_structure": "a calculated one from the Materials Project"}, "ground_state": {"method": "r²SCAN", "program": "dft", "energy_above_hull_meV_per_atom": 10, "magnetic_order": "antiferromagnetic"}, "notes_on_the_results": {"notes": ["Those differ slightly, which adds to the error of any difference between the runs, and can by itself fail a check.", "Perturbation theory here doesn't take r²SCAN with spin, so the electronic permittivity is HSE06's, on the same structure. The field's k-mesh was a little too coarse. So HSE06's response is corrected by half of the change that PBEsol+U shows from that mesh to a converged one, since HSE06's electronic permittivity changed by about that share in our tests. Uncorrected, the mean electronic permittivity is 5.05.", "Of the 2.95 that the ions add to the mean permittivity, 1.03 comes from the vibration at 274 cm⁻¹ (kinetic energy 66% S, 23% Zn and 11% Mn), 0.81 from that at 273 cm⁻¹ (70% S and 30% Zn) and 0.71 from that at 266 cm⁻¹ (70% S and 30% Zn). The polar vibrations' mean frequency, weighted by what each adds and taken over inverse squares, is 274 cm⁻¹. That leaves out those under 266 cm⁻¹, which together add only 0.04.", "The lowest optical vibration's kinetic energy is 56% Zn, 30% S and 14% Mn, and the highest one's 76% S and 15% Mn.", "For comparison, the crystal was relaxed again and calculated wholly in PBEsol, with a U of 3.9 eV on Mn. Its volume there is 0.7% smaller. Its gap on the k-mesh is then 2.19 eV. That gives a mean electronic permittivity of 5.91 and a static one of 8.69, with the lowest vibration at 49 cm⁻¹. That relaxation, and any run in PBEsol with phonons or Berry phases, count in this record's times, but not in its values.", "The remaining notes are on the crystal's structure and ground state.", "A non-collinear magnetic order, of which none was calculated, is likely to be lower.", "In its magnetic order, a distortion shifts atoms by up to 0.03 Å, which is averaged out in the structure that is given.", "Without a U, the gap in r²SCAN of a compound with moments on an open d shell can be several times too narrow."]}, "run_times": {"this_property": ["r²SCAN finite-difference Γ-point phonons with their ground state (32 atoms, 25 k-points, spin-polarised): 18 min on 16 vCPUs (AMD EPYC).", "r²SCAN single point with Berry-phase polarisation (32 atoms, 80 k-points, spin-polarised): 1.9 min on 4 vCPUs (Intel Xeon 6975P-C).", "r²SCAN single point with Berry-phase polarisation, 45 runs (32 atoms, 80 k-points, spin-polarised): 59 s to 3.0 min each on 16 vCPUs, summing to 68 min.", "r²SCAN single point with Berry-phase polarisation, 3 runs (32 atoms, 80 k-points, spin-polarised): 6 s each on one H100 GPU, summing to 18 s.", "HSE06 single point (32 atoms, 9 k-points, spin-polarised): 39 s on 16 vCPUs (AMD EPYC).", "HSE06 DFPT permittivity and Born charges with their ground state (32 atoms, 9 k-points, spin-polarised): 55 min on 32 vCPUs (AMD EPYC).", "PBEsol+U single point, 3 runs (32 atoms, spin-polarised): from 34 s (18 k-points) to 2.4 min (64 k-points) on 4 vCPUs (Intel Xeon), summing to 5.0 min.", "PBEsol+U single point with band energies (32 atoms, 64 k-points, bands at 44 k-points, spin-polarised): 5 s on one H100 GPU.", "PBEsol+U single point with band energies (32 atoms, 64 k-points, bands at 5 k-points, spin-polarised): 81 s on 4 vCPUs (Intel Xeon 6975P-C).", "PBEsol+U single point with band energies, 2 runs (32 atoms, 64 k-points, spin-polarised): 36 s (bands at 5 k-points) and 44 s (bands at 44 k-points) on 16 vCPUs (AMD EPYC).", "PBEsol+U DFPT permittivity and Born charges with their ground state (32 atoms, 9 k-points, spin-polarised): 41 s on one H100 GPU.", "PBEsol+U DFPT permittivity and Born charges with their ground state (32 atoms, 25 k-points, further k-points of its own for the field's response, spin-polarised): 3.3 min on 16 vCPUs (AMD EPYC).", "PBEsol+U relaxation (32 atoms, 18 k-points, spin-polarised, 5 steps): 57 s on 4 vCPUs (Intel Xeon Platinum 8488C).", "PBEsol+U DFPT Γ-point phonons, permittivity and Born charges with their ground state (32 atoms, 25 k-points, further k-points of its own for the field's response, spin-polarised): 5.2 min on 16 vCPUs (AMD EPYC).", "Together these used 56 vCPU-hours and 64 s of an H100."]}}